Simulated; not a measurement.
{"material": "amorphous Si₆₉B₃₁ oxide", "nominal_atomic_percent": {"B": 10.9, "O": 64.85, "Si": 24.25}, "how_its_cells_were_made": "The learned potential PET-MAD-S 1.6 cooled 6 melts of about 99 atoms (starting temperature 4400 to 4500 K) at 120 K/ps, with its pressure corrected to DFT's, to 45% of their starting temperature, and then to 300 K in a few ps. VASP, in r²SCAN+rVV10 without spin, then relaxed each glass's atoms and volume at 0 K. Springs kept the hot anions from pairing. So fast a quench leaves more disorder than a real glass has, and the composition may really crystallise or unmix.", "caution": "Some of these results are doubtful; see the notes after them.", "cell": "Number 2 of 6. One cell's values scatter about the glass's.", "atoms_in_the_cell": {"B": 12, "O": 66, "Si": 24}, "structure": {"method": "A learned potential's quench, last relaxed in r²SCAN+rVV10 by our DFT code.", "cubic_cell_side_angstrom": 11.518, "positions_angstrom": {"B": [[5.34, 9.93, 1.51], [0.03, 4.58, 10.8], [2.61, 5.37, 2.08], [3.21, 1.78, 4.03], [10.04, 10.74, 8.44], [6.48, 5.29, 6.98], [3.6, 1.29, 9.42], [10.4, 5.25, 4.47], [1.16, 9.71, 3.52], [0.64, 2.32, 7.88], [10.27, 0.89, 10.24], [1.0, 10.57, 7.7]], "O": [[0.06, 1.51, 5.01], [1.21, 0.09, 6.83], [3.87, 2.51, 8.86], [2.42, 4.11, 1.61], [0.61, 8.47, 3.31], [9.88, 5.59, 3.25], [10.74, 3.96, 4.74], [6.81, 10.72, 8.94], [11.13, 1.99, 8.45], [1.77, 1.81, 0.7], [4.54, 7.21, 4.46], [7.93, 3.98, 10.54], [8.86, 5.61, 0.84], [5.36, 6.06, 6.71], [7.18, 8.77, 4.18], [2.3, 1.02, 9.76], [9.47, 1.91, 3.57], [10.96, 7.11, 1.36], [4.14, 9.39, 1.13], [8.33, 6.5, 9.9], [9.56, 1.99, 10.62], [2.09, 10.77, 0.13], [10.39, 5.02, 10.26], [1.72, 2.75, 7.3], [1.22, 4.89, 10.18], [0.37, 5.43, 7.69], [11.35, 10.39, 8.33], [3.87, 5.9, 2.17], [5.64, 10.95, 4.27], [6.48, 3.95, 6.81], [6.95, 1.57, 10.14], [5.46, 11.29, 1.7], [6.9, 1.5, 3.25], [6.76, 9.99, 6.43], [7.52, 8.32, 8.31], [6.22, 1.41, 7.61], [2.13, 10.21, 2.69], [1.92, 7.18, 8.91], [1.78, 8.28, 0.95], [6.41, 9.1, 1.71], [2.58, 0.77, 4.67], [2.03, 9.7, 7.93], [4.62, 0.42, 9.58], [0.34, 2.7, 2.69], [5.03, 4.64, 4.13], [11.45, 0.54, 10.84], [4.06, 3.28, 6.37], [8.36, 2.73, 8.26], [0.67, 7.82, 6.7], [7.91, 2.1, 5.68], [2.8, 3.09, 4.18], [3.35, 7.79, 6.77], [7.63, 5.86, 7.42], [1.53, 6.11, 2.49], [3.01, 5.46, 5.51], [0.04, 3.87, 0.43], [8.23, 11.23, 4.58], [9.59, 11.5, 9.46], [4.31, 1.54, 3.26], [6.36, 6.63, 2.76], [9.86, 7.14, 7.79], [9.11, 10.24, 7.56], [0.7, 10.45, 4.56], [10.54, 6.19, 5.44], [2.93, 4.87, 8.24], [8.63, 7.78, 2.28]], "Si": [[6.98, 10.22, 4.86], [8.14, 1.32, 4.28], [6.15, 0.66, 9.06], [7.26, 2.56, 7.08], [5.58, 0.57, 3.1], [7.56, 9.84, 7.82], [8.35, 6.95, 8.35], [3.18, 3.37, 7.71], [0.85, 7.5, 2.02], [9.57, 6.51, 1.96], [11.09, 6.62, 6.89], [8.23, 2.54, 9.88], [8.87, 5.27, 10.79], [1.58, 5.6, 8.77], [1.99, 8.13, 7.59], [1.14, 0.34, 5.24], [4.08, 6.66, 5.92], [7.12, 8.07, 2.73], [2.56, 9.68, 1.2], [1.14, 3.14, 1.37], [1.5, 0.65, 11.13], [10.9, 2.54, 3.97], [4.96, 6.09, 3.34], [3.75, 4.1, 5.01]]}}, "density": {"method": "The volume that VASP's r²SCAN+rVV10 gave after the learned potential's quench.", "known_error": "It was 4% from the measured density (root mean square) in 45 oxide glasses and dense films.", "g_per_cm3": 2.02}, "thermal_conductivity": {"method": "Calculated by the harmonic theory of Allen and Feldman, in r²SCAN+rVV10 without spin, by our plane-wave PAW DFT code. That relaxed the cell's atoms again at its volume, to 0.003 eV/Å, and found its force constants by perturbation theory, at 500 eV and Γ. They were interpolated to 4×4×4 wavevectors, with the long-ranged forces of the Born charges. A mode's diffusivity sums its couplings to the others by the heat flux, and we gave that sum's delta function a Gaussian's standard deviation of 1.6 meV, which is four spacings of the lower half of the modes. The modes have Bose–Einstein statistics, and the structure is frozen at every temperature. Anharmonicity, the long free paths of sound waves, any electrons' heat and a film's interfaces are left out.", "known_error": "It usually reads low, and it failed its check on films. For about 55 bulk oxide glasses at room temperature, it gave a median 0.8 of the measured value, and 0.65 to 1.1 for eight in ten. About a quarter of those were measured as diffusivities, which we multiplied by our own heat capacities. For 19 oxide and nitride films the median was 0.8 too, but that range was 0.5 to 1.6, and it predicted the changes between one laboratory's films no better than assuming none. In–Zn and In–Ga–Zn oxides read 0.45 to 0.75, and no oxide of Hf or Zr could be checked. Other temperatures are nearly unchecked, and the cold values can be much lower still, as Si₃N₄'s was at 100 K.", "at_300_k_w_per_m_k": 0.743, "along_x_y_and_z_at_300_k_w_per_m_k": [0.789, 0.851, 0.59], "by_temperature_w_per_m_k": {"100 K": 0.38, "150 K": 0.516, "200 K": 0.614, "250 K": 0.687, "300 K": 0.743, "400 K": 0.825, "500 K": 0.878, "600 K": 0.915}}, "dielectric_response": {"method": "Perturbation theory in r²SCAN+rVV10 by our DFT code, on a shifted 2×2×2 mesh, with the ions' part from the harmonic modes at Γ. One soft mode can dominate that part in a cell.", "known_error": "These weren't themselves checked against measurements. In 356 oxide cells both constants were a median 2% above those of a method in VASP, whose static constant erred by about 25% against measured oxides. That one was 1.6 to 1.8 times too high for five of nine films with much La or Zr, and only 0.4 to 0.6 of the four highest measured constants, those of Nb₂O₅, SrTa₂O₆, LaLuO₃ and a bismuth borate.", "electronic_dielectric_constant": 2.08, "static_dielectric_constant": 3.48, "mean_born_charges_e": {"B": 2.2, "O": -1.56, "Si": 3.19}}, "notes_on_the_results": {"caution": ["In this cell, as last relaxed in r²SCAN+rVV10 by our DFT code, boron has only two neighbours within 2 Å at 1 of 12 sites. The learned potential's fast quench often leaves such atoms, which a real glass needn't have. In r²SCAN+rVV10, cells with them typically have a harmonic mode at 1,800 to 2,100 cm⁻¹, which cells without them lack."]}, "run_times": ["r²SCAN+rVV10 relaxation, perturbation theory with a field and Allen–Feldman sums in our DFT code (102 atoms): 488 s on 16 vCPUs (AMD EPYC)."]}